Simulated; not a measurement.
{"formula": "NpHCl6", "space_group": "P-1", "property": "refractive index and optical absorption", "method": {"name": "r²SCAN+rVV10 by independent particles, moved to HSE06's gap, without excitons, local fields, phonons or spin–orbit coupling", "program": "dft", "known_error": "We have no test on magnets, and in our tests on 54 other crystals with direct gaps over 1.2 eV, it missed the refractive index measured below the gap by 3% on average."}, "notes": ["Spin–orbit coupling, which is left out, splits a partly filled f shell, and may change the gap and this spectrum markedly.", "The onsets share the error of HSE06's gap. We have no test on such magnets, and in our tests on four magnetic dioxides of actinides HSE06 missed the measured gap by 0.3 eV on average.", "The remaining notes are on the crystal's structure and ground state.", "A partly filled 5f shell has several states in r²SCAN, and a calculation can end in one that is up to 0.1 eV per atom above the lowest, with another gap and another ranking of the magnetic orders.", "The ground state's moments on neptunium are the spins alone, without the orbital moments that spin–orbit coupling brings. The real moments on neptunium, and their order, may be quite different, or they may vanish.", "r²SCAN puts the filled 5f levels of neptunium too high and the empty ones too low, so the real gap may be much wider than r²SCAN's, as it was by 1.5 to 2 eV in our tests of three dioxides.", "With spin–orbit coupling a gap in r²SCAN+rVV10 is usually too narrow, so it needn't be nearer the real one than the gap without.", "r²SCAN+rVV10 can choose the wrong magnetic order, or give one to a crystal that really has none."], "caution": "Some of these results are doubtful; see the notes after them.", "values": {"refractive_index_at_long_wavelengths": 1.9, "electronic_permittivity": 3.61, "refractive_index_at_589_nm": 1.97, "refractive_index_at_589_nm_by_polarisation": {"at 64° from a": 1.79, "at 29° from b": 2.0, "at 16° from c": 2.1}, "birefringence_at_long_wavelengths": 0.268, "birefringence_at_589_nm": 0.313, "abbe_number": 16, "onset_of_direct_absorption_at_1_per_μm_eV": 3.48, "onset_above_band_gap_eV": 0.63, "onset_of_direct_absorption_at_10_per_μm_eV": 3.61, "direct_absorption_at_589_nm_per_μm": 0, "efficiency_of_an_ideal_solar_cell_0.5_μm_thick_by_direct_absorption_percent": 2.3}, "structure": {"cell": {"a": 6.383, "b": 6.273, "c": 6.807, "alpha": 88.87, "beta": 117.25, "gamma": 117.43}, "sites": [["Np", "1a", 0, 0, 0], ["H", "1e", 0.5, 0.5, 0], ["Cl", "2i", 0.1358, 0.8942, 0.749], ["Cl", "2i", 0.1808, 0.7736, 0.2622], ["Cl", "2i", 0.4881, 0.4192, 0.2146]], "relaxed_in": "r²SCAN+rVV10", "starting_structure": "a calculated one from the Alexandria database"}, "ground_state": {"method": "r²SCAN+rVV10", "program": "dft", "energy_above_hull_meV_per_atom": 34, "magnetic_order": "antiferromagnetic", "kind_of_order_is_decided_in_this_method": false}, "notes_on_the_results": {"notes": ["Every transition is moved up by 1.53 eV, which makes the least direct gap 2.85 eV, as in HSE06. That is also its band gap.", "The transition across r²SCAN+rVV10's least direct gap is forbidden or nearly so: its Kane energy 2|p|²/m is under 0.01 eV. No transition at that point up to 3.0 eV higher has a mean Kane energy of 1 eV.", "Direct absorption that is under 1 per μm, but can still matter in a thick piece, begins at the least direct gap of 2.85 eV.", "Some polarisation reaches 1 per μm at 3.12 eV, and at 3.69 eV all of them do, a spread of 0.57 eV. The first polarisation lies at 45° from c and the last at 63° from a, 55° apart. In between, the strongest absorption falls back to 0.25 per μm, at 3.36 eV.", "Up to 10 eV, the mean ε₂, smoothed by 0.1 eV, has 5 peaks, of which the lowest in energy and the most prominent are 2.0 at 3.8 eV, 2.9 at 4.9 eV, 3.5 at 6.2 eV and 3.0 at 8.6 eV.", "Sunlight (AM1.5G) offers 2.8 mA/cm² above the band gap of 2.85 eV, of which a film 500 nm thick on a mirror, with no reflection at its front, absorbs 1.0. With only the radiative loss of a perfect absorber with that gap, a film's efficiency would be 2.3%. That is as uncertain as the absorption near the edge.", "The shift exceeds the gap that it corrects, so the strength of the absorption near the edge is uncertain. Where that absorption is strong, the index is uncertain too, even at long wavelengths. In a magnet one shift for all transitions is crude, and those within an ion's own shell, which colour many such crystals, are missing. Local fields would lower the index and the absorption most for light polarised perpendicular to its chains. With Np, spin–orbit coupling could lower the edge by anything from almost nothing to about 1.2 eV, and no value from this spectrum is corrected for that. If p, d or f levels of Np form a band edge, spin–orbit coupling mixes them, which can brighten a weak or forbidden transition, though not one that parity forbids, and can shrink the spread between polarisations. r²SCAN+rVV10 misplaces the f levels of Np, so the transitions from or to them are unreliable.", "The remaining notes are on the crystal's structure and ground state.", "The crystal's relaxation moved far from the starting structure.", "The magnetic order is undecided, since the lowest states are too close to rank with confidence.", "The gap depends on the order: in r²SCAN+rVV10 and on the same k-points, another state, with a net moment of 2.0 μB per formula unit, has a gap that is 0.08 eV narrower."]}, "run_times": {"this_property": ["HSE06 single point with band energies, 2 runs (16 atoms, 18 k-points, bands at 6 k-points, spin-polarised): 6.8 to 8.9 min each on 16 vCPUs (Intel Xeon).", "PBEsol+U single point, 2 runs (16 atoms, 8 k-points, spin-polarised): 8 to 25 s each on 4 vCPUs (Intel Xeon).", "PBEsol+U search for the lowest filling of the orbitals (16 atoms, 8 k-points, spin-polarised, light settings): 39 s on 4 vCPUs (Intel Xeon).", "r²SCAN+rVV10 single point with independent-particle optics, 2 runs (16 atoms, 108 k-points, spin-polarised): 3.3 min (1 k-point for the optics, 49 empty bands) and 15 min (100 empty bands, k·p interpolation between the k-points) on 16 vCPUs (Intel Xeon).", "Together these used 9.3 vCPU-hours."]}}